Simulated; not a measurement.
{"formula": "Ag2SnTe2S", "space_group": "Cmc2_1", "property": "Seebeck coefficient against doping and temperature", "of": {"carriers": "electrons"}, "method": {"name": "Boltzmann equation at a constant relaxation time, on HSE06's bands with spin–orbit coupling, as our own script fitted them to its levels and r²SCAN's", "program": "The DFT code and BoltzTraP2 26.3.1", "known_error": "In our tests on five undoped semimetals at 300 K, it had the wrong sign in two, and missed the measured coefficients by 8 to 79 μV/K, while it gave another, Fe₂VAl, a false gap of about 1 eV. In later tests with the DFT code on ScAs and WSi₂, whose bands overlap by over 1 eV, it had the right signs, and missed their small coefficients by up to 7 μV/K. In our tests on 16 doped crystals with gaps under 1 eV in r²SCAN, it missed 66 measured coefficients by 20 μV/K in the median, and nine in ten by under 70."}, "notes": ["BoltzTraP2 interpolated the bands from 202 k-points that symmetry leaves distinct, and misses further points near the edges by about 2 meV.", "The undoped values hang on the gap, and the coefficient above all on the assumption that electrons and holes have the same relaxation time. At 300 K they hold only for a perfect crystal, since a real one's defects can outnumber so few carriers. At 300 K the coefficient can be tens of μV/K off, since the sums count no state over 18 kT from the Fermi level.", "Each mass is that of one parabolic band with as many electrons and the same conductivity or Seebeck coefficient. Those are of the electrons alone, and count the undoped crystal's own among them.", "The values without an axis are for grains of all orientations side by side.", "While one sign of carrier conducts, the coefficient depends on how the relaxation time changes with energy, and not on its length. The second set of values has scattering in proportion to the density of states, which in doped crystals missed measurements by more, nearly always falling short, and sometimes had the wrong sign.", "Doping only moves the Fermi level in the static crystal's bands, which is crude at 10²¹ per cm³. Phonon drag and polarons are left out, and whether the crystal can be so doped or so heated isn't calculated.", "The remaining notes are on the crystal's structure and ground state.", "r²SCAN+rVV10 puts Cu's and Ag's filled d levels too high, so such a compound's gap is typically 0.6 to 1.1 eV too narrow, and can close."], "caution": "Some of these results are doubtful; see the notes after them.", "values": {"net_doping_per_cm3": [1e+18, 1e+19, 1e+20, 1e+21], "seebeck_coefficient_microvolt_per_K": {"300 K": [-218, -74, -39, null], "600 K": [-306, -142, -83, null], "900 K": [-240, -214, -127, null]}, "seebeck_coefficient_with_scattering_by_density_of_states_microvolt_per_K": {"300 K": [-172, -31, 43, null], "600 K": [-246, -75, 32, null], "900 K": [-237, -127, 4, null]}, "seebeck_coefficient_by_axis_microvolt_per_K": {"a": {"300 K": [-224, -77, -40, null], "600 K": [-312, -145, -82, null], "900 K": [-264, -217, -122, null]}, "b": {"300 K": [-223, -74, -40, null], "600 K": [-306, -141, -87, null], "900 K": [-224, -214, -131, null]}, "c": {"300 K": [-213, -72, -38, null], "600 K": [-303, -141, -81, null], "900 K": [-240, -213, -126, null]}}, "conductivity_over_relaxation_time_1e18_per_ohm_m_s": {"300 K": [0.22, 1.9, 9.3, null], "600 K": [0.2, 1.7, 8.0, null], "900 K": [0.36, 1.2, 6.4, null]}, "conductivity_over_relaxation_time_by_axis_1e18_per_ohm_m_s": {"a": {"300 K": [0.13, 1.2, 5.9, null], "600 K": [0.12, 1.0, 5.1, null], "900 K": [0.22, 0.78, 4.0, null]}, "b": {"300 K": [0.2, 1.8, 8.1, null], "600 K": [0.18, 1.5, 7.2, null], "900 K": [0.33, 1.1, 5.8, null]}, "c": {"300 K": [0.34, 2.8, 14, null], "600 K": [0.29, 2.4, 12, null], "900 K": [0.53, 1.8, 9.3, null]}}, "undoped_seebeck_coefficient_microvolt_per_K": {"300 K": -677, "600 K": -324, "900 K": -211}, "undoped_seebeck_coefficient_with_scattering_by_density_of_states_microvolt_per_K": {"300 K": -830, "600 K": -393, "900 K": -256}, "undoped_seebeck_coefficient_by_axis_microvolt_per_K": {"a": {"300 K": -707, "600 K": -358, "900 K": -247}, "b": {"300 K": -652, "600 K": -297, "900 K": -187}, "c": {"300 K": -681, "600 K": -327, "900 K": -212}}, "undoped_conductivity_over_relaxation_time_1e18_per_ohm_m_s": {"300 K": 0.00011, "600 K": 0.038, "900 K": 0.3}, "undoped_conductivity_over_relaxation_time_by_axis_1e18_per_ohm_m_s": {"a": {"300 K": 6e-05, "600 K": 0.023, "900 K": 0.18}, "b": {"300 K": 9.5e-05, "600 K": 0.035, "900 K": 0.28}, "c": {"300 K": 0.00016, "600 K": 0.057, "900 K": 0.44}}, "undoped_carriers_of_each_sign_per_cm3": {"300 K": 430000000000000.0, "600 K": 1.8e+17, "900 K": 1.9e+18}, "fermi_level_above_the_conduction_band_bottom_eV": {"300 K": [0.0, 0.13, 0.4, null], "600 K": [-0.06, 0.1, 0.34, null], "900 K": [-0.09, 0.04, 0.27, null]}, "conductivity_mass_in_electron_masses": {"300 K": [0.13, 0.15, 0.3, null], "600 K": [0.15, 0.17, 0.35, null], "900 K": [0.21, 0.23, 0.44, null]}, "seebeck_mass_in_electron_masses": {"300 K": [0.11, 0.12, 0.28, null], "600 K": [0.12, 0.13, 0.31, null], "900 K": [0.16, 0.18, 0.35, null]}, "highest_power_factor_over_relaxation_time_1e10_W_per_m_K2_s": {"300 K": 5.7, "600 K": 11, "900 K": 15}, "doping_at_that_power_factor_per_cm3": {"300 K": 4e+20, "600 K": 5e+20, "900 K": 4e+20}, "seebeck_coefficient_at_that_power_factor_microvolt_per_K": {"300 K": -55, "600 K": -80, "900 K": -100}, "with_a_coefficient_of_at_least_100_microvolt_per_K": {"highest_power_factor_over_relaxation_time_1e10_W_per_m_K2_s": {"300 K": 1.2, "600 K": 3.4}, "doping_at_that_power_factor_per_cm3": {"300 K": 3e+18, "600 K": 2e+19}, "seebeck_coefficient_at_that_power_factor_microvolt_per_K": {"300 K": -140, "600 K": -101}}, "gap_of_these_bands_eV": 0.52}, "structure": {"cell": {"a": 13.343, "b": 7.507, "c": 7.085}, "sites": [["Ag", "8b", 0.1448, 0.1743, 0], ["Sn", "4a", 0, 0.3425, 0.4975], ["Te", "8b", 0.1694, 0.1762, 0.6142], ["S", "4a", 0, 0.3503, 0.1368]], "relaxed_in": "r²SCAN+rVV10", "starting_structure": "a calculated one from the Alexandria database"}, "ground_state": {"method": "r²SCAN+rVV10", "program": "dft", "energy_above_hull_meV_per_atom": 72, "magnetic_order": "none"}, "notes_on_the_results": {"notes": ["The bands are r²SCAN's, corrected by a fit to HSE06's own levels at 38 k-points. Near the edges the fit misses a point that is left out of it by about 6 meV, on average.", "The bands have a gap of 0.52 eV, against a gap of 0.16 eV in r²SCAN with spin–orbit coupling.", "Within 0.3 eV of their bottom, the conduction bands have minima at Γ (one valley).", "The undoped crystal's own electrons and holes change the coefficient by 10 μV/K or more up to 10¹⁸ per cm³ at 900 K, and the second set's often at heavier doping and lower temperature too. Those values hang on the gap, and on giving electrons and holes the same relaxation time.", "A null Seebeck coefficient at one doping is where the Fermi level would lie over 0.5 eV beyond the gap, which wasn't calculated.", "The highest power factor is sought among the dopings of 10¹⁷ to 10²¹ per cm³ that give the coefficient the carriers' own sign, and leave the Fermi level within 0.5 eV of the gap. At 300 K it is still rising at one of those limits. At 300 and 600 K its coefficient is under 100 μV/K in size, so the carriers' own conduction of heat would leave a poor thermoelectric."]}, "run_times": {"this_property": ["r²SCAN single point, 2 runs (12 atoms): 15 s (36 k-points) and 29 s (120 k-points) on 4 vCPUs (AMD EPYC).", "r²SCAN single point with band energies (12 atoms, 72 k-points, bands at 85 k-points): 23 s on 16 vCPUs (AMD EPYC).", "r²SCAN single point with band energies, 2 runs (12 atoms, 72 k-points): 23 s (bands at 4 k-points) and 27 s (bands at 12 k-points) on 4 vCPUs (AMD EPYC).", "r²SCAN+SOC single point with band energies, 9 runs (12 atoms, 72 k-points): from 26 s (bands at 8 k-points) to 56 s (bands at 58 k-points) on 16 vCPUs (AMD EPYC), summing to 5.7 min.", "Gaussian-process model of a hybrid's correction to the bands, 3 runs: 1 to 2 s each on 4 vCPUs (AMD EPYC), summing to 5 s.", "HSE06+SOC single point with band energies, 5 runs (12 atoms, 3×3×3 k-mesh, bands at 6 k-points, light settings): 1.8 to 2.0 min each on 32 vCPUs (AMD EPYC), summing to 9.6 min.", "BoltzTraP2, band interpolation and Boltzmann transport (12 atoms, 14 bands, 202 irreducible k-points): 10 s on 4 vCPUs (AMD EPYC).", "BoltzTraP2, band interpolation and search for valleys (12 atoms, 14 bands, 202 irreducible k-points): 7 s on 4 vCPUs (AMD EPYC).", "Together these used 6.9 vCPU-hours."]}}